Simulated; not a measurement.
{"material": "amorphous Ge₃₀S₃₉Se₃₁", "family": "selector and phase-change alloys", "design": {"base": "Ge", "second": "Se", "second_percent": 31, "third": "S", "third_percent": 39, "fourth": null, "fourth_percent": 0}, "nominal_atomic_percent": {"Ge": 30.0, "S": 39.0, "Se": 31.0}, "method": "One cell of this glass, which learned potentials quenched from the melt and DFT then relaxed. One cell's values scatter about the glass's. The melts were cooled under a load, which was chosen to bring six trial glasses near their measured densities. So fast a quench leaves more disorder than a real glass has, and the composition may really crystallise or unmix. VASP then calculated the cells in r²SCAN+rVV10 at one k-point, without spin. A cell counts as relaxed if no force is over 0.15 eV/Å. A learned potential proposes how the ions follow a strain or a field, and directions in which it slides are pinned. That can leave one cell's modulus a fifth too high. The moduli are Voigt's averages, an upper bound. Neighbours are counted within 0.4 Å of the sum of their covalent radii but not across four-membered rings, and their means are over the atoms. The mean bond length averages each kind of bond's median. The formation energy is from the elements' crystals and molecules, whose runs had their own cutoff and k-meshes, with no correction. The electrons' responses are plain r²SCAN's. The spectrum is of independent electrons on a finer mesh, with the empty bands raised by HSE06's shift. Tauc's line is fitted where α is 100,000 to 400,000 per cm. The index is at 1550 nm, from that spectrum alone. The index leaves out the defects' absorption, below the Tauc gap or under 0.25 eV in r²SCAN. A nearly gapless cell's index can be a fifth from the others'.", "check_against_measurements": {"summary": "Against measurements on chalcogenide films and glasses, this method's mean error, and its root-mean-square error in a change, were: density 3% low and 4% (32 cases, and 1 with no value); Young's modulus 14% low and 20% (32 cases); index 7% high and 11% (18 cases); dielectric constant κ 4% high and 24% (8 cases, and 2 with no value); Tauc gap 22% low and 29% (27 cases). Over amorphous materials of all sorts, they were 1% high and 2% for 50 bond lengths, and 1% high and 13% for 53 coordination numbers. Between like materials the Tauc gap did no better than predicting no change. There were too few cases to judge dielectric constant κ. No formation energy or thermal conductivity was compared.", "properties": {"density": {"bar": "met", "least_change_taken_as_resolved": "10%"}, "Young's modulus": {"bar": "missed, with an error in a change of 20%, against a bar of 13% and 44% for predicting no change", "least_change_taken_as_resolved": "22%"}, "refractive index": {"bar": "missed, with an error in a change of 11%, against a bar of 3.5% and 22% for predicting no change", "least_change_taken_as_resolved": "13%"}, "mean bond length": {"bar": "missed, with an error in a change of 2.7% among films, against a bar of 2% and 22% for predicting no change", "least_change_taken_as_resolved": "4%"}, "mean coordination number": {"bar": "missed, with an error in a change of 13% (15% among films), against a bar of 10% and 69% for predicting no change", "least_change_taken_as_resolved": "17%"}}, "failed": {"Tauc gap, between like materials": "an error in a change of 29%, against a bar of 9% and 24% for predicting no change"}}, "atoms_in_the_cell": {"Ge": 30, "S": 39, "Se": 31}, "density_g_per_cm3": 3.277, "youngs_modulus_gpa": 13.379, "mean_coordination": 2.6, "mean_bond_length_angstrom": 2.294, "formation_energy_ev_per_atom": -0.216, "bulk_modulus_gpa": 10.289, "shear_modulus_gpa": 5.213, "failures": [], "structure_from_the_learned_potential": {"cubic_cell_side_angstrom": 14.267, "positions_angstrom": {"Ge": [[11.597, 8.972, 3.888], [7.691, 1.422, 11.991], [0.374, 12.126, 13.915], [0.323, 8.713, 8.533], [8.138, 3.38, 6.714], [4.39, 9.709, 2.74], [12.77, 3.963, 10.752], [9.314, 13.746, 2.087], [12.554, 6.74, 2.043], [8.386, 12.404, 13.295], [12.269, 13.983, 1.511], [9.228, 3.716, 9.914], [12.786, 5.408, 13.269], [1.121, 10.185, 11.024], [4.374, 2.588, 11.892], [0.988, 3.36, 4.837], [4.583, 1.588, 6.372], [1.749, 2.394, 10.37], [5.623, 7.923, 10.757], [4.036, 1.491, 2.698], [11.675, 9.52, 7.146], [5.155, 5.88, 13.511], [5.303, 7.325, 4.257], [5.533, 4.731, 1.858], [4.419, 7.459, 7.677], [3.046, 12.181, 1.85], [8.11, 10.243, 10.873], [1.98, 0.435, 7.534], [10.082, 0.961, 5.238], [13.547, 0.275, 4.944]], "S": [[13.035, 3.225, 12.848], [3.563, 14.219, 1.126], [2.578, 6.477, 6.917], [8.816, 5.001, 8.12], [0.868, 11.646, 1.773], [10.06, 10.925, 13.511], [7.826, 8.002, 11.013], [12.217, 6.078, 11.22], [5.042, 6.265, 9.425], [4.146, 14.13, 7.754], [11.619, 13.637, 5.543], [13.91, 0.549, 2.757], [10.719, 3.023, 4.604], [13.538, 2.276, 5.82], [11.241, 5.7, 0.567], [7.535, 2.245, 9.937], [9.087, 13.94, 11.859], [6.764, 11.196, 12.386], [3.655, 5.271, 0.752], [1.911, 13.07, 12.605], [5.706, 4.364, 11.997], [5.048, 9.937, 9.937], [6.159, 7.518, 6.306], [0.367, 5.971, 1.801], [3.841, 2.673, 9.722], [3.795, 11.564, 3.858], [4.72, 0.407, 4.517], [0.894, 0.472, 9.464], [10.556, 1.134, 1.263], [13.151, 13.785, 13.757], [4.46, 7.797, 12.646], [7.515, 13.13, 0.927], [5.597, 0.788, 12.468], [12.536, 7.876, 8.384], [1.317, 8.032, 10.419], [6.415, 8.853, 3.063], [10.251, 10.621, 11.474], [5.617, 5.131, 4.021], [12.964, 9.986, 5.368]], "Se": [[8.978, 4.885, 11.97], [0.527, 4.223, 9.542], [2.471, 2.726, 6.777], [8.259, 14.253, 4.101], [13.873, 10.171, 12.834], [12.47, 9.106, 1.714], [9.37, 12.27, 7.89], [11.026, 12.106, 2.247], [8.961, 1.244, 7.302], [8.994, 2.954, 13.285], [8.671, 3.851, 4.446], [11.295, 2.585, 9.538], [5.796, 3.486, 7.072], [0.435, 6.606, 13.903], [5.942, 2.432, 1.612], [9.597, 8.626, 6.425], [4.14, 10.512, 0.556], [9.491, 9.902, 4.464], [7.067, 6.04, 0.636], [2.229, 3.033, 2.811], [1.497, 8.354, 6.452], [11.517, 6.625, 4.152], [2.157, 2.446, 12.721], [7.601, 10.895, 8.643], [1.092, 13.275, 5.863], [3.118, 7.888, 3.579], [0.262, 5.456, 4.852], [11.431, 11.425, 8.562], [3.066, 11.427, 11.662], [0.29, 11.058, 8.966], [3.694, 9.662, 8.158]]}}, "structure_relaxed_by_dft": {"cubic_cell_side_angstrom": 14.387, "positions_angstrom": {"Ge": [[11.707, 9.021, 3.855], [7.75, 1.506, 12.109], [0.39, 12.213, 14.002], [0.327, 8.709, 8.583], [8.162, 3.381, 6.752], [4.373, 9.783, 2.777], [12.863, 4.001, 10.818], [9.457, 13.869, 2.122], [12.663, 6.763, 2.047], [8.469, 12.601, 13.417], [12.434, 14.075, 1.531], [9.268, 3.77, 9.969], [12.926, 5.411, 13.382], [1.082, 10.246, 11.077], [4.395, 2.612, 12.003], [1.031, 3.433, 4.858], [4.568, 1.59, 6.406], [1.771, 2.426, 10.459], [5.672, 8.01, 10.894], [4.045, 1.485, 2.735], [11.819, 9.609, 7.144], [5.135, 5.93, 13.634], [5.331, 7.398, 4.314], [5.533, 4.773, 1.887], [4.491, 7.514, 7.779], [3.031, 12.277, 1.868], [8.166, 10.386, 11.026], [1.95, 0.46, 7.614], [10.158, 0.985, 5.29], [13.644, 0.313, 4.99]], "S": [[13.177, 3.226, 12.898], [3.605, 14.317, 1.154], [2.672, 6.518, 6.947], [8.815, 5.019, 8.153], [0.856, 11.696, 1.743], [10.14, 11.125, 13.625], [7.857, 8.15, 11.318], [12.335, 6.116, 11.336], [5.197, 6.335, 9.528], [4.118, 14.268, 7.816], [11.721, 13.796, 5.63], [14.097, 0.463, 2.799], [10.782, 3.061, 4.69], [13.649, 2.362, 5.771], [11.387, 5.625, 0.586], [7.587, 2.28, 10.032], [9.211, 14.193, 12.055], [6.813, 11.446, 12.472], [3.648, 5.287, 0.768], [1.982, 13.109, 12.712], [5.752, 4.377, 12.162], [5.188, 9.999, 9.983], [6.215, 7.561, 6.366], [0.378, 6.027, 1.809], [3.866, 2.731, 9.825], [3.714, 11.631, 3.895], [4.672, 0.371, 4.562], [0.899, 0.492, 9.57], [10.731, 1.133, 1.317], [13.312, 13.91, 13.882], [4.421, 7.833, 12.746], [7.635, 13.286, 0.972], [5.65, 0.817, 12.554], [12.661, 7.886, 8.324], [1.247, 8.066, 10.532], [6.416, 8.963, 3.133], [10.308, 10.814, 11.586], [5.673, 5.201, 4.053], [13.069, 10.072, 5.335]], "Se": [[9.007, 4.984, 12.002], [0.514, 4.23, 9.601], [2.461, 2.74, 6.831], [8.359, 0.012, 4.11], [13.925, 10.318, 12.869], [12.562, 9.12, 1.657], [9.523, 12.365, 8.111], [11.173, 12.227, 2.306], [8.995, 1.247, 7.352], [9.139, 3.057, 13.308], [8.726, 3.87, 4.496], [11.365, 2.68, 9.565], [5.806, 3.469, 7.092], [0.438, 6.651, 14.032], [5.942, 2.454, 1.65], [9.73, 8.703, 6.421], [4.156, 10.613, 0.588], [9.581, 9.913, 4.429], [7.053, 6.092, 0.647], [2.263, 3.055, 2.839], [1.589, 8.396, 6.536], [11.617, 6.676, 4.168], [2.163, 2.452, 12.819], [7.777, 10.924, 8.74], [1.043, 13.418, 5.957], [3.136, 7.929, 3.631], [0.363, 5.542, 4.897], [11.62, 11.466, 8.63], [3.056, 11.432, 11.737], [0.329, 11.071, 8.956], [3.703, 9.679, 8.321]]}}, "run_times": ["melt and quench on a learned NEP in LAMMPS, and an anneal on PET-MAD-S 1.6, 6 runs (100 atoms): 1,207 to 1,262 s each on 4 vCPUs (AMD EPYC).", "r²SCAN+rVV10 relaxation in VASP, 6 runs (100 atoms): 325 to 5,673 s each on 16 vCPUs (AMD EPYC, Intel Xeon).", "r²SCAN response to a field in VASP, with no result: 177 s on 16 vCPUs (AMD EPYC).", "r²SCAN+rVV10 elastic constants in VASP, 6 runs (100 atoms): 843 to 2,309 s each on 16 vCPUs (AMD EPYC, Intel Xeon).", "HSE06 levels in VASP, 4 runs (100 atoms): 154 to 2,254 s each on 16 vCPUs (AMD EPYC, Intel Xeon).", "r²SCAN optical spectrum in VASP, 4 runs (100 atoms): 537 to 1,473 s each on 16 vCPUs (AMD EPYC, Intel Xeon).", "r²SCAN response to a field in VASP, 3 runs (100 atoms): 1,710 to 2,308 s each on 16 vCPUs (AMD EPYC).", "r²SCAN+rVV10 force constants in VASP, 3 runs (100 atoms): 836 to 914 s each on 16 vCPUs (Intel Xeon)."]}